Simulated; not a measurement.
{"formula": "Zr2CuAs", "space_group": "Amm2", "property": "orbital make-up of the electronic states", "method": {"name": "r²SCAN, with Löwdin's projections of the states", "program": "our DFT code", "known_error": "In our tests on 61 crystals, our DFT code and VASP agreed within 0.05 eV on a centre and 1 point on a share nine times in ten, but another choice of orbitals often changes a share by 10 to 60% of itself, and typically moves a centre by 0.1 eV, or by 0.3 for an early metal's d and 0.7 for a metal's p."}, "notes": ["Our DFT code projects the states on free atoms' orbitals, made orthogonal by Löwdin's method, and our own script averages over energy, so counts and shares are approximate.", "A shell's centre is the mean energy of the middle 80% of its filled states, over all its element's atoms, and its marks are the means around their 10% and 90% points. Its count includes its share of the bonds, so a formally empty shell has one too.", "Energies are from the Fermi level, and states are counted down to −12 eV, or −17 for Zr 4d, As 4s and As 4p. A shell may have gaps between its marks, so its centre is a mean and needn't be a level. Weight in a distant band can pull a mark far out, and the centre too.", "Densities of states are of both spins, and are converged to about 5%, except beside narrow peaks and in dips. Those at the Fermi level are averaged over about 0.1 eV, so beside a steep edge they take in its tail.", "The rest of the states lies in shells that aren't named, such as most elements' outer s, or in no orbital, as between the atoms. Most metals' empty p shells aren't projected on, so their neighbours' counts and shares take in part of that weight."], "values": {"filled_shells": {"Zr 4d": {"electrons_per_atom": 3.2, "centre_eV": -2.02, "lower_mark_eV": -5.7, "upper_mark_eV": -0.3}, "Cu 3d": {"electrons_per_atom": 9.6, "centre_eV": -3.61, "lower_mark_eV": -4.5, "upper_mark_eV": -2.5}, "As 4s": {"electrons_per_atom": 1.5, "centre_eV": -12.2, "lower_mark_eV": -12.7, "upper_mark_eV": -9.2}, "As 4p": {"electrons_per_atom": 3.9, "centre_eV": -4.25, "lower_mark_eV": -6.0, "upper_mark_eV": -1.9}}, "states_at_the_fermi_level_per_eV_per_atom": 0.55, "mean_states_per_eV_per_atom_in_ranges_from_the_fermi_level": {"−1.5 to 0 eV": 0.67, "−0.3 to 0 eV": 0.56, "0 to 0.3 eV": 0.58, "0 to 1.5 eV": 0.48}, "shares_at_the_fermi_level_percent": {"Zr 4d": 82, "Cu 3d": 7, "As 4p": 2, "the rest": 9}, "states_at_the_fermi_level_per_eV_per_atom_of_its_element": {"Zr 4d": 0.9, "Cu 3d": 0.15, "As 4s": 0.006, "As 4p": 0.046}}, "structure": {"cell": {"a": 3.761, "b": 3.765, "c": 10.192}, "sites": [["Zr", "2a", 0, 0, 0], ["Zr", "2b", 0.5, 0, 0.299], ["Cu", "2a", 0, 0, 0.7287], ["As", "2b", 0.5, 0, 0.5764]], "relaxed_in": "r²SCAN", "starting_structure": "a calculated one from the Alexandria database"}, "ground_state": {"method": "r²SCAN", "program": "our DFT code", "energy_above_hull_meV_per_atom": 23, "magnetic_order": "none"}, "notes_on_the_results": {"notes": ["Within 1.5 eV of the Fermi level the density of states, per eV and atom and averaged over about 0.1 eV, is highest (1.26) at −0.75 eV. It stays above half of that from −1.08 to −0.33 eV. Within 1.5 eV of the Fermi level it is lowest (0.14) at −1.45 eV."]}, "run_times": {"this_property": ["Our DFT code, r²SCAN single point with density of states (4 atoms, 10×10×10 k-mesh, 6,498-point k-mesh for the density of states): 21 s on 16 vCPUs (Intel Xeon)."]}}